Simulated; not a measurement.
{"formula": "C8H13NO6", "space_group": "P2_1", "property": "orbital make-up of the electronic states", "method": {"name": "r²SCAN+rVV10, with Löwdin's projections of the states", "program": "our DFT code", "known_error": "In our tests on 61 crystals, our DFT code and VASP agreed within 0.05 eV on a centre and 1 point on a share nine times in ten, but another choice of orbitals often changes a share by 10 to 60% of itself, and typically moves a centre by 0.1 eV, or by 0.3 for an early metal's d and 0.7 for a metal's p."}, "notes": ["Our DFT code projects the states on free atoms' orbitals, made orthogonal by Löwdin's method, and our own script averages over energy, so counts and shares are approximate.", "A shell's centre is the mean energy of the middle 80% of its filled states, over all its element's atoms, and its marks are the means around their 10% and 90% points. Its count includes its share of the bonds, so a formally empty shell has one too.", "What a shell has below the lowest energy that is counted, as in the 2s bands of N, O and F, is left out, so its count can be short.", "Energies are from the valence-band top, and states are counted down to −12 eV. A shell may have gaps between its marks, so its centre is a mean and needn't be a level. Weight in a distant band can pull a mark far out, and the centre too.", "The shares of the highest filled and the lowest empty state are means over any states that are degenerate with them. Those within 0.3 eV can differ, since a flatter band nearby can outweigh that state.", "The rest of the states lies in shells that aren't named, such as most elements' outer s, or in no orbital, as between the atoms.", "The remaining notes are on the crystal's structure and ground state.", "In a crystal of molecules, the gap in r²SCAN+rVV10 was typically 35 to 45% narrower than by G₀W₀ in our tests."], "structure": {"cell": {"a": 6.68, "b": 5.399, "c": 12.099, "beta": 96.12}, "sites": [["C", "2a", 0.0856, 0.0095, 0.271], ["C", "2a", 0.1484, 0.5, 0.744], ["C", "2a", 0.153, 0.7394, 0.2599], ["C", "2a", 0.1481, 0.4426, 0.955], ["C", "2a", 0.1882, 0.2228, 0.7259], ["C", "2a", 0.2197, 0.5949, 0.8622], ["C", "2a", 0.2729, 0.6783, 0.3742], ["C", "2a", 0.3258, 0.9344, 0.4186], ["H", "2a", -0.0162, 0.4434, 0.9476], ["H", "2a", 0.128, 0.3889, 0.4213], ["H", "2a", 0.1485, 0.1359, 0.2132], ["H", "2a", 0.1859, 0.6041, 0.5925], ["H", "2a", 0.1742, 0.7884, 0.865], ["H", "2a", 0.1928, 0.1922, 0.6366], ["H", "2a", 0.2003, 0.2519, 0.9528], ["H", "2a", 0.2031, 0.522, 0.0352], ["H", "2a", 0.248, 0.7118, 0.1932], ["H", "2a", 0.3258, 0.1516, 0.7716], ["H", "2a", 0.3468, 0.9404, 0.5092], ["H", "2a", 0.4059, 0.5662, 0.3629], ["H", "2a", 0.4586, 0.0086, 0.384], ["O", "2a", 0.0229, 0.0932, 0.764], ["O", "2a", 0.1515, 0.0819, 0.3825], ["O", "2a", 0.1506, 0.5602, 0.4468], ["O", "2a", 0.2377, 0.6504, 0.6688], ["O", "2a", 0.4579, 0.9263, 0.0857], ["O", "2a", 0.4738, 0.2925, 0.1583], ["N", "2a", 0.4477, 0.6061, 0.8744]], "relaxed_in": "r²SCAN+rVV10", "starting_structure": "a measured one from the Crystallography Open Database"}, "values": {"filled_shells": {"C 2p": {"electrons_per_atom": 2.7, "centre_eV": -5.03, "lower_mark_eV": -8.8, "upper_mark_eV": -1.8}, "H 1s": {"electrons_per_atom": 0.6, "centre_eV": -5.15, "lower_mark_eV": -9.2, "upper_mark_eV": -1.7}, "O 2p": {"electrons_per_atom": 4.5, "centre_eV": -3.59, "lower_mark_eV": -8.3, "upper_mark_eV": -0.7}, "N 2p": {"electrons_per_atom": 1.9, "centre_eV": -7.65, "lower_mark_eV": -8.8, "upper_mark_eV": -5.7}}, "shares_within_0.3_eV_of_the_valence_band_top_percent": {"O 2p": 65, "C 2p": 23, "H 1s": 9, "the rest": 3}, "shares_within_0.3_eV_of_the_conduction_band_bottom_percent": {"O 2p": 53, "N 2p": 39, "C 2p": 3, "H 1s": 2, "the rest": 3}, "shares_of_the_highest_filled_state_percent": {"O 2p": 62, "C 2p": 25, "H 1s": 10, "the rest": 3}, "shares_of_the_lowest_empty_state_percent": {"O 2p": 53, "N 2p": 39, "C 2p": 4, "H 1s": 2, "the rest": 4}}, "ground_state": {"method": "r²SCAN+rVV10", "program": "our DFT code", "energy_above_hull_meV_per_atom": 340, "magnetic_order": "none"}, "notes_on_the_results": {"notes": ["The remaining notes are on the crystal's structure and ground state.", "Its volume ends 8% smaller than in the measured structure from which it began. The calculation leaves out thermal and zero-point expansion."]}, "run_times": {"this_property": ["Our DFT code, r²SCAN+rVV10 single point with density of states (56 atoms, 60 k-points, 495-point k-mesh for the density of states): 3.8 min on 16 vCPUs (Intel Xeon)."]}}